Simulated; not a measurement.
{"formula": "BaYCuTe2Se", "space_group": "Cmcm", "property": "point defect", "of": {"defect": "Te vacancy"}, "method": {"name": "r²SCAN+rVV10 supercell at one k-point, searched from several starting structures in PBEsol, corrected for its size, and set against HSE06's band edges", "program": "VASP 6.6.1, with our DFT code for the band edges and the permittivity, and pydefect 0.10.1 for the correction", "known_error": "Seven anion vacancies' levels were 0.6 eV from measured ones on average; formation energies were 0.5 eV off for Schottky and Frenkel pairs, nearly all in halides, and a like calculation of neutral oxygen vacancies was 0.8 eV off."}, "notes": ["Charges from +2 to 0 were calculated, in a supercell of 48 atoms whose images lie 9.8 Å apart. There, at one mean-value k-point, away from Γ, VASP relaxed six defect structures with PBEsol, and then, with r²SCAN+rVV10, the best at each charge that the defect held. A relaxation stops, often at its first step in the second functional, once it is predicted to gain under 4 meV more in the first or 8 meV in the second, and that gain is counted. One that runs out of steps may have up to 50 meV left. The size correction (after Kumagai and Oba) uses a static permittivity of 13.5 to 15.3 by axis.", "The remaining notes are on the crystal's structure and ground state.", "r²SCAN+rVV10 puts Cu's and Ag's filled d levels too high, so such a compound's gap is typically 0.6 to 1.1 eV too narrow, and can close.", "With spin–orbit coupling a gap in r²SCAN+rVV10 is usually too narrow, so it needn't be nearer the real one than the gap without."], "caution": "Some of these results are doubtful; see the notes after them.", "values": {"host_band_gap_eV": 1.27, "stable_charges": [2, 1, 0], "further_charges_may_be_stable": true, "transition_levels": [{"charges": "+2/+1", "above_valence_band_eV": 0.76, "below_conduction_band_eV": 0.51}, {"charges": "+1/0", "above_valence_band_eV": 0.83, "below_conduction_band_eV": 0.44}], "formation_energy_with_fermi_level_at_valence_band_top_eV": {"+2": 1.58, "+1": 2.35, "0": 3.17}, "formation_energy_with_fermi_level_in_mid_gap_eV": 2.85, "growth_for_these_energies": {"favours_the_defect": "most", "chemical_potentials_from_elements_at_0_K_eV": {"Te": -0.32}, "in_equilibrium_with": ["elemental Cu", "solid BaYCuTe₃ from the Materials Project", "solid BaTe from the Materials Project", "solid BaY₂Se₄ from the Materials Project"]}, "opposite_growth": {"chemical_potentials_from_elements_at_0_K_eV": {"Te": -0.02}, "in_equilibrium_with": ["solid BaYCuTe₃ from the Materials Project", "solid BaY₂Se₄ from the Materials Project", "solid BaTe₃ from the Materials Project", "solid Cu₅Te₄ from our own calculations"], "adds_to_formation_energy_eV": 0.3}, "unpaired_electrons": {"+2": 0, "+1": 1, "0": 0}, "capture_of_a_carrier": {"charge_before": 1, "captures": "hole", "zero_phonon_line_eV": 0.76, "relaxation_energy_eV": 0.55, "mean_phonon_energy_meV": 13, "huang_rhys_factor": 41.1, "classical_barrier_to_nonradiative_capture_eV": 0.02, "emission_peak_if_radiative_eV": null, "emission_width_at_300_K_eV": null}}, "structure": {"cell": {"a": 4.327, "b": 14.663, "c": 10.849}, "sites": [["Ba", "4c", 0, 0.2693, 0.25], ["Y", "4a", 0, 0, 0], ["Cu", "4c", 0, 0.5293, 0.25], ["Te", "8f", 0, 0.3595, 0.5609], ["Se", "4c", 0, 0.9383, 0.25]], "relaxed_in": "r²SCAN+rVV10", "starting_structure": "a calculated one from the Open Quantum Materials Database"}, "ground_state": {"method": "r²SCAN+rVV10", "program": "our DFT code", "energy_above_hull_meV_per_atom": 0, "magnetic_order": "none"}, "notes_on_the_results": {"notes": ["Aligned by the mean electrostatic potential, HSE06's valence-band top lies 0.40 eV below r²SCAN+rVV10's, and its conduction-band bottom 0.06 eV above r²SCAN+rVV10's, whose gap is 0.80 eV with the supercell's settings. These values leave out spin–orbit coupling, which narrows the ground state's gap by 0.14 eV. Unless it is said below, a deep level stays put while those edges move, so its depth changes by that edge's shift.", "At a charge of +2, its nearest Cu (at first 2.62 Å away) moves about 0.7 Å outwards, and its 2 nearest Y (at first 3.06 Å away) move about 0.3 Å outwards. At a charge of +1, with one unpaired electron and 61% of the atoms' spin on two Y and one Cu, its nearest Cu (at first 2.62 Å away) moves about 0.05 Å outwards, and its 2 nearest Y (at first 3.06 Å away) move about 0.1 Å outwards. At a charge of 0, its nearest Cu (at first 2.62 Å away) moves about 0.75 Å inwards, and its 2 nearest Y (at first 3.06 Å away) move about 0.05 Å inwards.", "At a charge of +1 the defect can capture a hole from the valence-band top, which frees 0.76 eV. The atoms then move, by 6.9 amu^½ Å in mass-weighted distance, and give 0.55 eV to phonons, so the emission peaks at 0.21 eV. Of that relaxation, 0.11 eV is the correction for the cell's size, mostly for the ions' polarisation beyond it. The motion and its forces are only those within the cell. By the forces that set off that motion, the phonons' mean energy is 13 meV, and so the Huang–Rhys factor is 41. That makes the band 0.20 eV wide at half its height in the cold, and 0.40 eV at 300 K. The two states' parabolas cross 0.02 eV up, which is the classical barrier to capture without light. Any error in HSE06's gap passes into these energies. Stiff modes rule the phonons' mean energy, so the Huang–Rhys factor is a lower bound. By these energies so much of what the capture frees goes to phonons that it would hardly give light, so its peak and width are only for information. In our tests in GaN, this method's emission peaks were 0.15 to 0.9 eV too low.", "No run was made at a negative charge, since the search stops where PBEsol shows no level of the defect's own for more electrons, so such a state isn't ruled out.", "The charge +1 is stable by only 0.03 eV, which is within this method's error, so it may not be stable at all."]}, "run_times": {"this_property": ["Our DFT code, r²SCAN single point, 2 runs (12 atoms): 13 s (48 k-points) and 18 s (120 k-points) on 4 vCPUs (AMD EPYC).", "Our DFT code, r²SCAN single point with band energies (12 atoms, 80 k-points, bands at 71 k-points): 13 s on 16 vCPUs (AMD EPYC).", "Our DFT code, r²SCAN single point with band energies (12 atoms, 80 k-points, bands at 15 k-points): 19 s on 4 vCPUs (AMD EPYC).", "Our DFT code, HSE06 single point with band energies (12 atoms, 60 k-points, bands at 2 k-points): 3.5 min on 16 vCPUs (Intel Xeon).", "Our DFT code, HSE06 single point (12 atoms, 60 k-points): 2.0 min on 16 vCPUs (Intel Xeon).", "Our DFT code, r²SCAN single point with band energies (12 atoms, 81 k-points, bands at 4 k-points): 17 s on 4 vCPUs (Intel Xeon).", "Our DFT code, r²SCAN DFPT Γ-point phonons, permittivity and Born charges with their ground state (12 atoms, 80 k-points, 240-point k-mesh for the density and further k-points of its own for the field's response): 2.9 min on 16 vCPUs (Intel Xeon).", "pydefect, finite-size charge corrections, 8 runs: 2 s each on 4 vCPUs, summing to 16 s.", "Its runs, timed or not, include those on the perfect crystal, and any on an element, but not those behind its hull of competing phases."]}}